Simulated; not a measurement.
{"formula": "Ce3CuSnS7", "space_group": "P6_3", "property": "a calculation that gave no result", "of": {"calculation": "the electrons' response", "settings": {"functional": "hse06"}}, "method": {"name": "the electrons' response in HSE06, for the crystal as relaxed in r²SCAN", "program": "dft"}, "notes": ["The remaining notes are on the crystal's structure and ground state.", "r²SCAN leaves the 4f electron of trivalent Ce at the Fermi level, which can make an insulator a metal. A partly filled 4f shell has several states in r²SCAN, and a calculation can end in one that is up to 0.1 eV per atom above the lowest.", "r²SCAN can choose the wrong magnetic order, or give one to a crystal that really has none."], "caution": "The crystal's structure or ground state is in some doubt; see the notes after the results.", "structure": {"cell": {"a": 10.198, "c": 6.165}, "sites": [["Ce", "6c", 0.1392, 0.3579, 0], ["Cu", "2a", 0, 0, 0.0661], ["Sn", "2b", "1/3", "2/3", 0.4273], ["S", "2b", "1/3", "2/3", 0.8114], ["S", "6c", 0.089, 0.5713, 0.261], ["S", "6c", 0.0998, 0.2509, 0.5462]], "relaxed_in": "r²SCAN", "starting_structure": "a calculated one from the Materials Project"}, "ground_state": {"method": "r²SCAN", "program": "dft", "energy_above_hull_meV_per_atom": 0, "magnetic_order": "ferromagnetic", "kind_of_order_is_decided_in_this_method": false}, "notes_on_the_results": {"notes": ["It was stopped before it finished.", "The remaining notes are on the crystal's structure and ground state.", "The magnetic order is undecided, since the lowest states are too close to rank with confidence.", "Beside the open 4f shell of trivalent Ce, the gap in r²SCAN usually opens at the 4f levels, and one of this size was typically a third of HSE06's in our tests."]}, "run_times": {"this_calculation": ["HSE06 single point (24 atoms, 36 k-points, spin-polarised): 2.1 h on 16 vCPUs (Intel Xeon).", "HSE06 DFPT permittivity and Born charges with their ground state, unfinished (24 atoms, 36 k-points, spin-polarised): 10 h on 32 vCPUs (Intel Xeon).", "Together these used 353 vCPU-hours."]}}